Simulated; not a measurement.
{"material": "Hf0.5Zr0.5O2 with Si on 9.38% of the cation sites, stress-free", "series": ["Hf0.5Zr0.5O2 with n Si on cation sites, in a cell of 32 formula units, stress-free: the number n changes", "Fluorite oxides with 3 Si on cation sites, in a cell of 32 formula units, stress-free: the host changes", "Hf0.5Zr0.5O2 with 3 X on cation sites, in a cell of 32 formula units, stress-free: the element X changes"], "method": "Plane-wave PAW DFT in our DFT code, with static nuclei, in a neutral periodic cell of 32 formula units, Zr15Hf14Si3O64. Structures were searched with the learned potential PET-MAD, which also proposed the steps, and relaxed on r²SCAN+rVV10's forces at the k-point (¼, ¼, ¼). Values in r²SCAN, PBEsol and LDA are each relaxed again in that functional, on its own lattice, and HSE06's are single points on the r²SCAN+rVV10 structures. Energies, gaps and charges are taken on four k-points that include Γ, after a search for lower electronic states, which also tries spin in the main method, and in the others if the gap is narrow. A gap is between the last filled and the first empty level there, a defect's included. The smooth cutoff is centred at 570 eV, or 510 eV in HSE06. The cell's edges are free and its angles held, but for the monoclinic phase's own. The polar phase's long axis is a, its polar and spacer layers alternate along b, and its polar axis is c. Space groups are those of the pure oxides. Each phase was tested for a plateau by relaxing its atoms further, towards 0.001 eV/Å, and then its cell if they moved, and any fall of over 0.5 meV per formula unit was kept. The cations are in one fixed quasi-random arrangement. Coordinations are Hoppe's effective ones, with their weighted bond lengths. The search for the tetragonal phase leans against forms in which Hf and Zr lose their eighth bond, and of two searches for a sevenfold phase, one that keeps it whole is preferred to one that half collapses. Two cells' levels are lined up by the mean electrostatic potential at their O atoms. There is no vibrational, surface or interface energy.", "known_errors": ["The checks against measurements give mean differences, for r²SCAN+rVV10 unless another method is named. Our marks were set beforehand. A value's is in brackets, and changes between compositions or stresses have to be within 50% of their size, with 80% going the right way.", "The polar phase's lattice constants, against measured ones of HfO2 with Ce, Y or Zr and of ZrO2: 0.6% off on 16 values (mark 1%). This met our marks.", "The HSE06 gap, against a film of Hf0.5Zr0.5O2: 6% too high on 1 value (mark 10%). This met our marks.", "The tetragonal phase's energy over the monoclinic's at 0 K, against the heats of that change in hot HfO2 and ZrO2: 28% too high on 2 values (mark 30%); the change is 98% off. This missed our marks.", "Whether the dopants with which one lab found a high remanent polarisation (Y, La, Sr, Ba, Nd, Sm and Er) favour polar over monoclinic HfO2, at 6.25%, more than those with a low one (Al, Ga, In, Mg, Co and Ni): 42 of 42 pairs go the right way. This met our marks. The order within either group wasn't tested.", "Which way HfO2's phases move with more Y, Sr, Ba, Mg or Ce, against experiment: 5 of 6 go the right way. This met our marks. The wrong one is Mg's.", "Other dopants weren't checked, nor the effects of vacancies or strain.", "VASP's r²SCAN+rVV10 differs by 6% on 23 energies (of 36 meV per formula unit on average).", "In undoped crystals, on 33 energies (of 47 meV per formula unit on average), the differences from the RPA are 6% for r²SCAN+rVV10, 33% for r²SCAN, 13% for PBEsol, 35% for LDA and 50% for HSE06.", "A doped cell's stress-free phases are searched twice, the second time harder. So a lower form may remain.", "Another quasi-random arrangement of the dopants changed 84 energies between phases by 24% on average, and 28 meV per formula unit at most."], "doubts": ["Some of these results are doubtful; see the notes after them."], "energy_over_the_polar_phase_meV_per_formula_unit": {"monoclinic (P2₁/c)": {"r²SCAN+rVV10": -46.6, "PBEsol": -53.0, "LDA": -37.4, "HSE06": -70.2, "methods_agree_on_the_sign": "yes among these, but the polar phase isn't kept in r²SCAN"}, "antipolar orthorhombic (Pbca)": {"r²SCAN+rVV10": 23.0, "PBEsol": 24.6, "LDA": 23.6, "HSE06": 33.9, "methods_agree_on_the_sign": "yes among these, but the polar phase isn't kept in r²SCAN"}, "tetragonal (P4₂/nmc)": {"r²SCAN+rVV10": -73.7, "PBEsol": -59.3, "LDA": -61.9, "HSE06": -72.2, "methods_agree_on_the_sign": "yes among these, but the polar phase isn't kept in r²SCAN"}}, "lowest_of_these": {"r²SCAN+rVV10": "tetragonal", "PBEsol": "tetragonal", "LDA": "tetragonal", "HSE06": "tetragonal or monoclinic (within 2 meV)"}, "r²SCAN+rVV10_over_the_polar_phase_in_two_other_quasi_random_arrangements_searched_once_meV_per_formula_unit": [{"monoclinic": -42.9, "antipolar": 28.4, "tetragonal": -31.1}, {"monoclinic": -8.4, "antipolar": 36.6, "tetragonal": -62.5}], "changes": {"from": "Hf0.5Zr0.5O2, stress-free", "the monoclinic (P2₁/c) phase's energy over the polar phase's, in meV per formula unit": {"r²SCAN+rVV10": -7.7, "PBEsol": 3.4, "LDA": 6.8, "HSE06": -4.6, "methods_agree_on_the_sign": "no among these, but the polar phase isn't kept in r²SCAN"}, "the antipolar orthorhombic (Pbca) phase's energy over the polar phase's, in meV per formula unit": {"r²SCAN+rVV10": 39.8, "PBEsol": 38.6, "LDA": 39.5, "HSE06": 44.4, "methods_agree_on_the_sign": "yes among these, but the polar phase isn't kept in r²SCAN"}, "the tetragonal (P4₂/nmc) phase's energy over the polar phase's, in meV per formula unit": {"r²SCAN+rVV10": -127.6, "PBEsol": -109.8, "LDA": -101.1, "HSE06": -126.4, "methods_agree_on_the_sign": "yes among these, but the polar phase isn't kept in r²SCAN"}, "the polar phase's gap, in eV": {"r²SCAN+rVV10": -0.21, "PBEsol": -0.18, "LDA": -0.24, "HSE06": -0.21, "methods_agree_on_the_sign": "yes among these, but the polar phase isn't kept in r²SCAN"}, "the polar phase's last filled and first empty levels, in eV": {"HSE06": [0.04, -0.16]}}, "phases": {"polar orthorhombic (Pca2₁)": {"search": "PET-MAD relaxed 51 starts, of which 21 kept this phase, and r²SCAN+rVV10 refined 4.", "r²SCAN+rVV10": {"a_b_c_A": [5.276, 4.985, 5.054], "volume_per_cation_site_A3": 33.23, "by_element": {"Si": {"coordination": 4.8, "bond_A": 1.752, "bader_charge_e": 3.3}, "Hf": {"coordination": 6.3, "bond_A": 2.11, "bader_charge_e": 2.73}, "Zr": {"coordination": 6.4, "bond_A": 2.131, "bader_charge_e": 2.69}, "O": {"coordination": 2.9, "bond_A": 2.054, "bader_charge_e": -1.38}}, "mean_anion_shifts_from_fluorite_A": {"tetragonal_along_a": 0.391, "polar_along_c": 0.195, "antipolar_along_c": 0.261}, "rms_shift_from_the_pure_phase_A": 0.25}, "PBEsol": {"a_b_c_A": [5.265, 4.978, 5.044]}, "LDA": {"a_b_c_A": [5.204, 4.938, 4.994]}, "gap_eV": {"r²SCAN+rVV10": 4.37, "PBEsol": 3.85, "LDA": 3.81, "HSE06": 5.51}}, "monoclinic (P2₁/c)": {"search": "PET-MAD relaxed 83 starts, of which 83 kept this phase, and r²SCAN+rVV10 refined 7.", "r²SCAN+rVV10": {"a_b_c_A": [5.349, 5.092, 5.07], "angles_deg": [90.0, 90.0, 98.3], "volume_per_cation_site_A3": 34.17, "by_element": {"Si": {"coordination": 4.3, "bond_A": 1.702, "bader_charge_e": 3.3}, "Hf": {"coordination": 6.5, "bond_A": 2.119, "bader_charge_e": 2.73}, "Zr": {"coordination": 6.2, "bond_A": 2.116, "bader_charge_e": 2.68}, "O": {"coordination": 2.9, "bond_A": 2.041, "bader_charge_e": -1.38}}}, "r²SCAN": {"a_b_c_A": [5.368, 5.109, 5.088], "angles_deg": [90.0, 90.0, 98.5]}, "PBEsol": {"a_b_c_A": [5.34, 5.09, 5.082], "angles_deg": [90.0, 90.0, 98.8]}, "LDA": {"a_b_c_A": [5.287, 5.046, 5.039], "angles_deg": [90.0, 90.0, 98.7]}, "gap_eV": {"r²SCAN+rVV10": 4.51, "r²SCAN": 4.49, "PBEsol": 3.93, "LDA": 3.94, "HSE06": 5.67}, "last_filled_and_first_empty_levels'_shifts_from_the_polar_phase_eV": {"HSE06": [-0.03, 0.13]}}, "antipolar orthorhombic (Pbca)": {"search": "PET-MAD relaxed 59 starts, of which 59 kept this phase, and r²SCAN+rVV10 refined 5.", "r²SCAN+rVV10": {"a_b_c_A": [5.182, 4.988, 5.073], "volume_per_cation_site_A3": 32.78, "by_element": {"Si": {"coordination": 4.5, "bond_A": 1.729, "bader_charge_e": 3.28}, "Hf": {"coordination": 6.8, "bond_A": 2.13, "bader_charge_e": 2.73}, "Zr": {"coordination": 6.7, "bond_A": 2.141, "bader_charge_e": 2.69}, "O": {"coordination": 3.0, "bond_A": 2.06, "bader_charge_e": -1.38}}}, "r²SCAN": {"a_b_c_A": [5.192, 5.002, 5.089]}, "PBEsol": {"a_b_c_A": [5.177, 4.982, 5.065]}, "LDA": {"a_b_c_A": [5.138, 4.942, 5.02]}, "gap_eV": {"r²SCAN+rVV10": 4.07, "r²SCAN": 4.08, "PBEsol": 3.53, "LDA": 3.53, "HSE06": 5.2}, "last_filled_and_first_empty_levels'_shifts_from_the_polar_phase_eV": {"HSE06": [0.17, -0.14]}}, "tetragonal (P4₂/nmc)": {"search": "PET-MAD relaxed 51 starts, of which 51 kept this phase, and r²SCAN+rVV10 refined 9.", "r²SCAN+rVV10": {"a_b_c_A": [5.237, 5.028, 5.029], "volume_per_cation_site_A3": 33.1, "by_element": {"Si": {"coordination": 4.0, "bond_A": 1.666, "bader_charge_e": 3.31}, "Hf": {"coordination": 6.2, "bond_A": 2.117, "bader_charge_e": 2.74}, "Zr": {"coordination": 6.3, "bond_A": 2.131, "bader_charge_e": 2.7}, "O": {"coordination": 2.8, "bond_A": 2.039, "bader_charge_e": -1.39}}, "rms_shift_from_the_pure_phase_A": 0.28, "share_of_Hf_and_Zr_with_eight_bonds_of_those_that_vacancies_allow": 0.62}, "r²SCAN": {"a_b_c_A": [5.262, 5.038, 5.039]}, "PBEsol": {"a_b_c_A": [5.221, 5.023, 5.026]}, "LDA": {"a_b_c_A": [5.148, 4.983, 4.993]}, "gap_eV": {"r²SCAN+rVV10": 4.68, "r²SCAN": 4.69, "PBEsol": 4.16, "LDA": 4.11, "HSE06": 5.86}, "last_filled_and_first_empty_levels'_shifts_from_the_polar_phase_eV": {"HSE06": [-0.14, 0.2]}}, "non-polar orthorhombic (Pbcn)": {"search": "PET-MAD relaxed 27 starts, of which 0 kept this phase, and r²SCAN+rVV10 refined 2.", "not_found": "In r²SCAN+rVV10 it relaxed to a structure nearer to the tetragonal phase. It ended 0.28 Å rms from the pure tetragonal phase, with 0 atoms over 0.7 Å from its sites, and 6% of the way to the monoclinic phase. That end lies at -73.7 meV per formula unit from the polar phase."}}, "r²SCAN+rVV10_structure_of_the_polar_phase": {"cell_A": [[10.552, 0.0, 0.0], [0.0, 9.97, 0.0], [0.0, 0.0, 10.108]], "fractional_positions": {"Si": "0.0227 0.9626 0.0268; 0.2157 0.4990 0.2522; 0.5325 0.4995 0.5125", "Hf": "0.0198 0.0112 0.4961; 0.9894 0.2351 0.7475; 0.0050 0.5042 0.5002; 0.9775 0.7420 0.2596; 0.2566 0.2630 0.5066; 0.2587 0.7316 0.4860; 0.4747 0.2754 0.2681; 0.4862 0.2472 0.7473; 0.5247 0.5104 0.9917; 0.4779 0.7329 0.2499; 0.7275 0.0134 0.7455; 0.7726 0.2391 0.9860; 0.7681 0.2399 0.4895; 0.7628 0.7469 0.0008", "Zr": "0.9930 0.2333 0.2328; 0.0197 0.5118 0.0048; 0.9891 0.7489 0.7528; 0.2460 0.0144 0.2555; 0.2371 0.0121 0.7559; 0.2669 0.2495 0.9991; 0.2342 0.5083 0.7504; 0.2719 0.7436 0.9989; 0.5131 0.0109 0.0021; 0.5065 0.0136 0.4943; 0.4811 0.7391 0.7325; 0.7282 0.0010 0.2468; 0.7372 0.4969 0.2534; 0.7427 0.5092 0.7455; 0.7608 0.7538 0.5093", "O": "0.1579 0.1488 0.1354; 0.1098 0.1516 0.3779; 0.1408 0.1386 0.6200; 0.1310 0.1682 0.8648; 0.0795 0.4094 0.1819; 0.1798 0.4217 0.4061; 0.0785 0.3944 0.6533; 0.1849 0.4205 0.9264; 0.1579 0.6239 0.1391; 0.0888 0.6489 0.3898; 0.1388 0.6434 0.6300; 0.1153 0.6562 0.8843; 0.0686 0.9007 0.1721; 0.1748 0.9044 0.4173; 0.0676 0.9135 0.6771; 0.1593 0.9290 0.9431; 0.4036 0.1349 0.1344; 0.3565 0.1329 0.3837; 0.3867 0.1098 0.6302; 0.3666 0.1118 0.8814; 0.3167 0.3845 0.1866; 0.4337 0.3758 0.4438; 0.3181 0.3436 0.6812; 0.4328 0.3505 0.9209; 0.4095 0.6323 0.0934; 0.3161 0.6172 0.3255; 0.4040 0.6011 0.5840; 0.3677 0.6104 0.8543; 0.3238 0.8605 0.1589; 0.4157 0.8514 0.4105; 0.3154 0.8385 0.6643; 0.4177 0.8557 0.9039; 0.6627 0.1262 0.1081; 0.6072 0.1482 0.3653; 0.6344 0.1485 0.6172; 0.6094 0.1432 0.8685; 0.5787 0.3995 0.1619; 0.6688 0.4071 0.4337; 0.5643 0.4144 0.6627; 0.6846 0.4028 0.9113; 0.6492 0.6377 0.1306; 0.5706 0.6105 0.3807; 0.6378 0.6317 0.6141; 0.6161 0.6480 0.8701; 0.5670 0.8974 0.1684; 0.6669 0.9030 0.4181; 0.5714 0.9032 0.6594; 0.6778 0.9072 0.9180; 0.9314 0.0912 0.0811; 0.8638 0.1098 0.3531; 0.8851 0.1088 0.6074; 0.8538 0.1226 0.8477; 0.8277 0.3353 0.1604; 0.9186 0.3537 0.4033; 0.8262 0.3504 0.6580; 0.9377 0.3519 0.9134; 0.8943 0.6063 0.1324; 0.8425 0.6181 0.3794; 0.8917 0.6136 0.6277; 0.8651 0.6176 0.8783; 0.8187 0.8418 0.1759; 0.9212 0.8530 0.4260; 0.8189 0.8450 0.6835; 0.9331 0.8569 0.9423"}}, "notes_on_the_results": {"doubts": ["In r²SCAN, the polar phase relaxed to a structure nearer to the tetragonal phase. It ended 0.37 Å rms from the pure tetragonal phase, with 2 atoms over 0.7 Å from its sites, and 22% of the way to the polar phase.", "The cell that is listed as the monoclinic phase is strongly distorted, and lies 39% of the way to the tetragonal phase.", "The cell that is listed as tetragonal is so only on average. It has distorted with the cell's own period, and only 62% of the Hf and Zr that could have eight bonds keep them. An undistorted tetragonal phase would lie higher."]}, "run_times": ["one phase's search with PET-MAD, and its r²SCAN+rVV10 relaxations in our DFT code, 15 runs (96 atoms): 217 to 1,293 s each on 4 vCPUs (AMD EPYC).", "one phase's search with PET-MAD, and its r²SCAN+rVV10 relaxations in our DFT code, 5 runs (96 atoms): 425 to 847 s each on 8 vCPUs (AMD EPYC).", "tighter r²SCAN+rVV10 relaxations of the phases in our DFT code, 12 runs (96 atoms): 47 to 223 s each on 8 vCPUs (AMD EPYC, Intel Xeon).", "r²SCAN+rVV10 single points in our DFT code, with a search for lower electronic states and Bader charges (96 atoms): 698 s on 16 vCPUs (AMD EPYC).", "the phases, bands and saddle relaxed again in r²SCAN, in our DFT code, with steps from PET-MAD (96 atoms): 419 s on 8 vCPUs (AMD EPYC).", "tighter r²SCAN relaxations of the phases in our DFT code (96 atoms): 134 s on 8 vCPUs (AMD EPYC).", "r²SCAN single points in our DFT code, with a search for lower electronic states (96 atoms): 132 s on 16 vCPUs (AMD EPYC).", "the phases, bands and saddle relaxed again in PBEsol, in our DFT code, with steps from PET-MAD (96 atoms): 266 s on 8 vCPUs (AMD EPYC).", "tighter PBEsol relaxations of the phases in our DFT code (96 atoms): 281 s on 8 vCPUs (Intel Xeon).", "PBEsol single points in our DFT code, with a search for lower electronic states (96 atoms): 64 s on 16 vCPUs (AMD EPYC).", "the phases, bands and saddle relaxed again in LDA, in our DFT code, with steps from PET-MAD (96 atoms): 309 s on 8 vCPUs (AMD EPYC).", "tighter LDA relaxations of the phases in our DFT code (96 atoms): 435 s on 8 vCPUs (Intel Xeon).", "LDA single points in our DFT code, with a search for lower electronic states (96 atoms): 52 s on 16 vCPUs (AMD EPYC).", "HSE06 single points in our DFT code, with a search for lower electronic states (96 atoms): 46 s on one H200.", "r²SCAN+rVV10 single points in our DFT code, with a search for lower electronic states, 2 runs (96 atoms): 152 to 195 s each on 8 vCPUs (AMD EPYC)."]}